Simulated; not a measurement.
{"formula": "BaSrMnTe3", "space_group": "Pnma", "property": "magnetic ground state among collinear orders", "method": {"name": "r²SCAN+rVV10", "program": "dft", "known_error": "On insulators without a U in our tests, it told rightly whether a magnet has a net moment or is an antiferromagnet in 124 of 135, missed measured ordered moments by 0.4 μB on average, and gave an order to 9 of 22 that really have none. Its competing phases and elements may have used any of our builds. Put on one zero, their energies agreed within 0.13 meV per atom in nine of ten, but about one magnetic run in fifty ended in another state."}, "notes": ["The moments are spins alone, and a site's is that within a sphere whose radius is about 0.4 of its atom's shortest bond.", "The values with spin–orbit coupling rest on a further run, with no atom moved and the spins started along c. All the others leave it out.", "Without a U, the gap in r²SCAN+rVV10 of a compound with moments on an open d shell can be several times too narrow.", "With spin–orbit coupling a gap in r²SCAN+rVV10 is usually too narrow, so it needn't be nearer the real one than the gap without."], "caution": "Some of these results are doubtful; see the notes after them.", "structure": {"cell": {"a": 9.586, "b": 4.586, "c": 18.953}, "sites": [["Ba", "4c", 0.2441, 0.25, 0.0389], ["Sr", "4c", 0.0742, 0.25, 0.7832], ["Mn", "4c", 0.1321, 0.25, 0.3624], ["Te", "4c", 0.0051, 0.25, 0.6014], ["Te", "4c", 0.1907, 0.25, 0.2236], ["Te", "4c", 0.3867, 0.25, 0.4216]], "relaxed_in": "r²SCAN+rVV10", "starting_structure": "a calculated one from the Open Quantum Materials Database"}, "values": {"magnetic_order": "antiferromagnetic", "kind_of_order_is_decided_in_this_method": true, "net_moment_μB_per_formula_unit": 0.0, "site_moments_μB": {"Mn": [4.27, -4.27]}, "with_spin_orbit": {"sizes_of_spin_moments_μB": {"Mn": 4.26}}, "without_it_on_the_same_k_points": {"sizes_of_spin_moments_μB": {"Mn": 4.27}}, "list_of_orders": [{"order": "the ground state's order (spins opposed in all of the Mn–Mn pairs at 4.60 Å, half at 6.24 Å and none at 6.42 Å)", "energy_meV_per_magnetic_atom": -39}, {"order": "spins opposed in all of the Mn–Mn pairs at 4.60 Å, half at 6.24 Å and half at 6.42 Å", "energy_meV_per_magnetic_atom": -39}, {"order": "spins opposed in all of the Mn–Mn pairs at 4.60 Å, half at 6.24 Å and all at 6.42 Å", "energy_meV_per_magnetic_atom": -38}, {"order": "spins opposed in none of the Mn–Mn pairs at 4.60 Å, all at 6.24 Å and all at 6.42 Å", "energy_meV_per_magnetic_atom": -11.3}, {"order": "parallel spins", "energy_meV_per_magnetic_atom": 0}]}, "ground_state": {"method": "r²SCAN+rVV10", "program": "dft", "energy_above_hull_meV_per_atom": 23}, "notes_on_the_results": {"notes": ["By their coarse meshes of k-points, the list's energies can be several meV off.", "Spins are opposed in all of the Mn–Mn pairs at 4.59 Å and in half at 6.24 Å. The spins form (010) layers 2.3 Å apart, two up and two down.", "This is the lowest state found from ten collinear starts. The list's distances and energies, per Mn, are from rougher runs with fewer k-points, on the structure relaxed from parallel spins. With the two compared states relaxed and with the full k-points, this state lies 41 meV per Mn below parallel spins. The list leaves out further states, from −6.9 up.", "The ground state's band edges weren't searched for again with spin–orbit coupling, so its gap with that may be too wide."]}}